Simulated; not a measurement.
{"material": "amorphous Sn₇₇In₁₇Al₆ oxide", "family": "amorphous oxide semiconductors", "design": {"base": "Sn", "second": "Al", "second_percent": 6, "third": "In", "third_percent": 17, "fourth": null, "fourth_percent": 0}, "nominal_atomic_percent": {"Al": 2.08, "In": 5.89, "O": 65.34, "Sn": 26.69}, "method": "The learned potential PET-MAD-S 1.6 cooled 6 melts of about 101 atoms (starting temperature 3300 to 3900 K) at 74 to 87 K/ps, with its pressure corrected to DFT's, to 45% of their starting temperature, and then to 300 K in a few ps. r²SCAN+rVV10 then relaxed each glass's atoms and volume at 0 K. Springs kept the hot anions from pairing. So fast a quench leaves more disorder than a real glass has, and the composition may really crystallise or unmix. VASP then calculated the cells in r²SCAN+rVV10 at one k-point, without spin. A cell counts as relaxed if no force is over 0.15 eV/Å. A learned potential proposes how the ions follow a strain or a field, and directions in which it slides are pinned. That can leave one cell's modulus a fifth too high. The moduli are Voigt's averages, an upper bound. Neighbours are counted within 1.32 times the cation's usual distance to its three nearest anions, and their means are over the cations. The mean bond length averages each kind of bond's median. The formation energy is from the elements' crystals and molecules, whose runs had their own cutoff and k-meshes, with no correction. The electrons' responses are plain r²SCAN's. ε∞ is from our DFT code, by perturbation theory on a 3×3×3 mesh, with the cells as VASP had relaxed them. The ions' part of κ is VASP's, with Born charges from a finite field at one k-point. The spectrum is VASP's, of independent electrons on a 3×3×3 mesh, with the empty bands raised by HSE06's shift. Tauc's line is fitted where α is 30,000 to 200,000 per cm, and no gap is given where it ends well below the cells' lowest transitions. The index is at 633 nm, from our DFT code's ε∞, with that spectrum's dispersion.", "check_against_measurements": {"summary": "Against measurements on dense films and bulk glasses of oxides and oxynitrides, this method's mean error, and its root-mean-square error in a change, were: density 1% low and 5% (45 cases); Young's modulus 18% low and 21% (29 cases); index 1% high and 3% (34 cases); dielectric constant κ 3% low and 37% (76 cases); Tauc gap 13% low and 23% (31 cases, and 1 with no value). Over amorphous materials of all sorts, they were 1% high and 2% for 50 bond lengths, and 1% high and 13% for 53 coordination numbers. No formation energy or thermal conductivity was compared. Those cases had ε∞ from VASP's finite field at one k-point, so the index and κ with our DFT code's ε∞ haven't been compared with measurements.", "properties": {"density": {"bar": "met", "least_change_taken_as_resolved": "12%"}, "Young's modulus": {"bar": "missed, with an error in a change of 21% (23% among films), against a bar of 11% and 64% for predicting no change", "least_change_taken_as_resolved": "26%"}, "refractive index": {"bar": "missed, with an error in a change of 4.1% among films, against a bar of 3.5% and 19% for predicting no change", "least_change_taken_as_resolved": "7%"}, "dielectric constant κ": {"bar": "missed, with an error in a change of 37% (45% among films), against a bar of 15% and 90% for predicting no change", "least_change_taken_as_resolved": "57%"}, "mean bond length": {"bar": "missed, with an error in a change of 2.7% among films, against a bar of 2% and 22% for predicting no change", "least_change_taken_as_resolved": "4%"}, "mean coordination number": {"bar": "missed, with an error in a change of 13% (15% among films), against a bar of 10% and 69% for predicting no change", "least_change_taken_as_resolved": "17%"}}}, "density_g_per_cm3": {"mean": 6.437, "standard_error": 0.035, "cells": 6}, "youngs_modulus_gpa": {"mean": 121.259, "standard_error": 5.229, "cells": 6}, "refractive_index": {"mean": 2.121, "standard_error": 0.013, "cells": 4}, "static_dielectric_constant": {"mean": 15.553, "standard_error": 0.505, "cells": 4}, "mean_coordination": {"mean": 5.805, "standard_error": 0.025, "cells": 6}, "mean_bond_length_angstrom": {"mean": 2.072, "standard_error": 0.002, "cells": 6}, "formation_energy_ev_per_atom": {"mean": -1.812, "standard_error": 0.004, "cells": 6}, "reuss_lower_bound_on_youngs_modulus_gpa": 108.812, "neighbours": {"Al": {"O": {"number": 4.667, "median_distance_angstrom": 1.813}}, "In": {"O": {"number": 5.972, "median_distance_angstrom": 2.167}}, "O": {"Al": {"number": 0.141, "median_distance_angstrom": 1.813}, "In": {"number": 0.543, "median_distance_angstrom": 2.167}, "Sn": {"number": 2.394, "median_distance_angstrom": 2.066}}, "Sn": {"O": {"number": 5.852, "median_distance_angstrom": 2.066}}}, "notes_on_the_results": {"remarks": ["HSE06's highest filled and lowest empty levels at Γ, which may be a defect's, lie 2.30, 2.18, 2.22, 2.45 eV apart in the cells. It puts the six levels on each side of the gap 1.13 eV further apart, on average, than r²SCAN does.", "No Tauc gap is given, since the fitted line ends below the cells' lowest transitions.", "The cells' own indices are 2.109, 2.156, 2.127, 2.094, and those cells' mean density is 6.429 g/cm³."]}, "run_times": ["r²SCAN response to a field in our DFT code, 4 runs (101 atoms): 26 to 34 s each on one H100."]}